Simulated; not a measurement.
{"formula": "Mg6GaBi3", "space_group": "Pbam", "property": "plasma frequency and Fermi velocity", "method": {"name": "r²SCAN+rVV10", "program": "The DFT code and BoltzTraP2 26.3.1", "known_error": "In our tests on 28 metals, its plasma frequencies missed the measured ones by 13% in the median and were mostly too high, most of all in the magnets Fe and FeSn, at 1.7 and 2.6 times the measured."}, "notes": ["BoltzTraP2 interpolated the bands from 853 irreducible k-points. The sums over the Fermi surface are at 300 K, without spin–orbit coupling. The plasma frequency is Drude's, unscreened. All electrons are taken to have one mean free path λ, which isn't calculated. Correlations that make electrons heavier are left out."], "values": {"plasma_frequency_eV": 2.83, "rms_fermi_velocity_1e5_m_per_s": 7.08, "resistivity_times_mean_free_path_1e-16_ohm_m2": 46.1, "lowest_plasma_frequency_eV": 1.33, "highest_plasma_frequency_eV": 4.34, "resistivity_times_mean_free_path_along_best_axis_1e-16_ohm_m2": 21.0, "resistivity_times_mean_free_path_along_worst_axis_1e-16_ohm_m2": 167}, "structure": {"cell": {"a": 8.377, "b": 13.969, "c": 4.422}, "sites": [["Mg", "4g", 0.0524, 0.2819, 0], ["Mg", "4g", 0.1508, 0.9322, 0], ["Mg", "4h", 0.1994, 0.5771, 0.5], ["Ga", "2b", 0, 0, 0.5], ["Bi", "2c", 0, 0.5, 0], ["Bi", "4h", 0.1784, 0.7858, 0.5]], "relaxed_in": "r²SCAN+rVV10", "starting_structure": "a calculated one from the Alexandria database"}, "ground_state": {"method": "r²SCAN+rVV10", "program": "dft", "energy_above_hull_meV_per_atom": 93, "magnetic_order": "none"}, "notes_on_the_results": {"notes": ["The plasma frequency is 4.34 eV along c, 1.84 along a and 1.33 along b, with a root mean square of 2.83. On their own k-mesh, these sums have 0.16 states per eV and atom at the Fermi level.", "The resistivity times λ is 21.0 × 10⁻¹⁶ Ω m² along c, 87.2 along a and 167 along b, with a harmonic mean of 46.1.", "The remaining notes are on the crystal's structure and ground state.", "The crystal's relaxation began in space group P2_1/c with 20 atoms in the primitive cell, and ended within 0.03 Å of the higher symmetry of space group Pbam."]}, "run_times": {"this_property": ["r²SCAN+rVV10 single point with band energies, 7 runs (20 atoms, 84 k-points): from 29 s (bands at 52 k-points) to 2.2 min (bands at 853 k-points) on 16 vCPUs (Intel Xeon), summing to 8.6 min.", "BoltzTraP2, band interpolation and Boltzmann transport, 4 runs (20 atoms): from 3 s (5 bands, 52 irreducible k-points) to 5 s (6 bands, 853 irreducible k-points) on 4 vCPUs (AMD EPYC), summing to 15 s.", "Together these used 2.3 vCPU-hours."]}}